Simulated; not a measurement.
{"formula": "Tl3Ba2USe6", "space_group": "C2/m", "property": "electric field gradients and quadrupole couplings", "method": {"name": "r²SCAN+rVV10", "program": "dft", "known_error": "In our tests on 74 crystals, none a known magnet or with a U, 83 quadrupole couplings lay typically 10% from the measured ones, but small ones can be far off, and in four salts with nearly degenerate d orbitals Fe's Mössbauer splittings were mostly 1.6 to 3 times too large."}, "notes": ["The gradients are for atoms at rest. Vzz is the tensor's principal value of largest size. A coupling is the size of eQVzz/h, for the isotope's tabulated quadrupole moment Q (Stone, IAEA, INDC(NDS)-0833, 2021). A site's number counts its element's sites in the structure's order.", "Spin–orbit coupling is left out, which can move the gradients at and beside Tl and U. In our tests it moved some heavy elements' by next to nothing, and Bi's in Bi₂Se₃ by over half.", "We haven't compared a gradient at Tl1 and Tl2 with measurement, so the known error doesn't cover it.", "The gradients are those of the magnetic state, whose order, uneven filling of the orbitals or slight distortion can give a site a gradient or an asymmetry that the structure's symmetry forbids. Where it makes a site's atoms differ, the largest is given. An NQR line leaves out the hyperfine field of that order, which would split it.", "The remaining notes are on the crystal's structure and ground state.", "A partly filled 5f shell has several states in r²SCAN, and a calculation can end in one that is up to 0.1 eV per atom above the lowest, with another gap and another ranking of the magnetic orders.", "The ground state's moments on uranium are the spins alone, without the orbital moments that spin–orbit coupling brings. The real moments on uranium, and their order, may be quite different, or they may vanish.", "r²SCAN puts the filled 5f levels of uranium too high and the empty ones too low, so the real gap may be much wider than r²SCAN's.", "With spin–orbit coupling a gap in r²SCAN+rVV10 is usually too narrow, so it needn't be nearer the real one than the gap without.", "r²SCAN+rVV10 can choose the wrong magnetic order, or give one to a crystal that really has none."], "caution": "Some of these results are doubtful; see the notes after them.", "values": {"sites": {"Tl1": {"Vzz_1e21_V_per_m2": 15.6, "asymmetry": 0.42}, "Tl2": {"Vzz_1e21_V_per_m2": -5.54, "asymmetry": 0.51}, "Ba": {"Vzz_1e21_V_per_m2": 5.56, "asymmetry": 0.36, "Vzz_axis": "at 63° to its shortest bond (to Se)", "isotope": "137Ba", "quadrupole_coupling_size_MHz": 31.7, "highest_NQR_line_MHz": 16.2}, "U": {"Vzz_1e21_V_per_m2": null}, "Se1": {"Vzz_1e21_V_per_m2": 2.71, "asymmetry": 1.0}, "Se2": {"Vzz_1e21_V_per_m2": -2.71, "asymmetry": 0.99}}}, "structure": {"cell": {"a": 7.886, "b": 13.531, "c": 7.809, "beta": 109.12}, "sites": [["Tl", "2a", 0, 0, 0], ["Tl", "4g", 0, 0.3336, 0], ["Ba", "4h", 0, 0.1659, 0.5], ["U", "2d", 0, 0.5, 0.5], ["Se", "4i", 0.2877, 0, 0.7278], ["Se", "8j", 0.2157, 0.3566, 0.7152]], "relaxed_in": "r²SCAN+rVV10", "starting_structure": "a calculated one from the Alexandria database"}, "ground_state": {"method": "r²SCAN+rVV10", "program": "dft", "energy_above_hull_meV_per_atom": 0, "magnetic_order": "antiferromagnetic"}, "notes_on_the_results": {"notes": ["In 10²¹ V/m², Vzz comes out as +7.21 (asymmetry 0.26) at U. That isn't given as a value, since the f shell may be partly filled, and this calculation can't be relied on for which of its orbitals are filled.", "Where the asymmetry is near 1, Vzz's sign and axis say little.", "The remaining notes are on the crystal's structure and ground state.", "The ground state's band edges weren't searched for again with spin–orbit coupling, so its gap with that may be too wide."]}, "run_times": {"this_property": ["r²SCAN+rVV10 single point with electric field gradients (24 atoms, 54 k-points, spin-polarised): 2.5 min on 16 vCPUs (AMD EPYC)."]}}